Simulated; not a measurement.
{"formula": "YCuMnTe3", "space_group": "Cmcm", "property": "one free layer's structure and bands, and the energy to peel it off the crystal", "method": {"name": "r²SCAN+rVV10, with HSE06 for the gap that is marked so", "program": "dft", "known_error": "Layers with moments or a Hubbard U are all but untested against measurement, and in our tests of r²SCAN+rVV10 on others its exfoliation energies lay within the wide scatter of measurements for three crystals and 35% under the one measurement for a fourth, the gaps of 11 monolayers were on average a fifth narrower than tunnelling spectra give on a substrate (which itself narrows them), and the ionisation energies of three dichalcogenides were within 0.15 eV of the usual values on a substrate, so that with the narrow gaps their affinities came out 0.4 to 0.6 eV too large, while wide-gap BN's ionisation energy was 1.5 eV too small. Those tests were all without HSE06."}, "notes": ["The layer's other figures leave out spin–orbit coupling.", "The free layer keeps the order of spins that it has within the crystal, and no other was tried.", "The shortest contact between the crystal's layers is Te–Te.", "The layer was relaxed with about 14 Å of vacuum between its images, keeping its symmetry, and wasn't tested for distortions or unstable vibrations. Its cell is converged to about 0.3% by its stress, with any steps made between relaxations in fixed cells.", "The space group and the ground state are the bulk crystal's, as are the sizes of the errors in the later notes, though their warnings about the method hold for the layer too.", "The remaining notes are on the crystal's structure and ground state.", "The ground state's two gaps alone don't show whether spin–orbit coupling has inverted the bands.", "Without a U, the gap in r²SCAN+rVV10 of a compound with moments on an open d shell can be several times too narrow.", "With spin–orbit coupling a gap in r²SCAN+rVV10 is usually too narrow, unless the bands are inverted, so it needn't be nearer the real one than the gap without.", "r²SCAN+rVV10 can choose the wrong magnetic order, or give one to a crystal that really has none."], "caution": "Some of these results are doubtful; see the notes after them.", "values": {"exfoliation_energy_meV_per_Å2": 17.2, "exfoliation_energy_meV_per_atom": 67, "layer_band_gap_eV": 0.41, "layer_gap_is_direct": true, "layer_valence_top_at": "Γ", "layer_conduction_bottom_at": "Γ", "layer_band_gap_hse06_eV": 0.85, "layer_band_gap_with_spin_orbit_eV": 0.31, "layer_ionisation_energy_eV": 4.71, "layer_electron_affinity_eV": 4.3, "layer_magnetic_order": "antiferromagnetic", "layer_thickness_between_outermost_nuclei_Å": 4.31, "layer_strain_when_freed_percent": 0.0, "layer_spacing_in_the_crystal_Å": 7.25, "shortest_contact_between_layers_Å": 3.99}, "structure": {"free_layer": {"layer_group_in_its_standard_setting": "pmma", "cell": {"a": 4.131, "b": 11.302, "gamma": 90.0}, "columns": ["element", "x", "y", "height_Å", "moment_within_its_sphere_μB"], "atoms": [["Y", 0.0, 0.0, 0.0, 0.0], ["Y", 0.0, 0.5, 0.0, 0.0], ["Cu", 0.5, 0.25, -0.318, -0.07], ["Cu", 0.5, 0.75, 0.318, 0.07], ["Mn", 0.0, 0.25, -1.899, -4.25], ["Mn", 0.0, 0.75, 1.899, 4.25], ["Te", 0.5, 0.0732, -2.153, -0.03], ["Te", 0.5, 0.4268, -2.153, -0.03], ["Te", 0.0, 0.75, -1.216, 0.03], ["Te", 0.0, 0.25, 1.216, -0.03], ["Te", 0.5, 0.5732, 2.153, 0.03], ["Te", 0.5, 0.9268, 2.153, 0.03]], "relaxed_in": "r²SCAN+rVV10"}, "bulk_crystal": {"cell": {"a": 4.131, "b": 14.502, "c": 11.302}, "sites": [["Y", "4a", 0, 0, 0], ["Cu", "4c", 0, 0.479, 0.25], ["Mn", "4c", 0, 0.8669, 0.25], ["Te", "4c", 0, 0.0857, 0.25], ["Te", "8f", 0, 0.3527, 0.0742]], "relaxed_in": "r²SCAN+rVV10", "starting_structure": "a calculated one from the Open Quantum Materials Database"}}, "ground_state": {"method": "r²SCAN+rVV10", "program": "dft", "energy_above_hull_meV_per_atom": 83, "magnetic_order": "antiferromagnetic"}, "notes_on_the_results": {"notes": ["Where the edges lie is less sure than the gap, since other valleys may come close.", "In HSE06, by the DFT code, at the same positions and without spin–orbit coupling, the layer's gap is 0.85 eV. The crystal's gap in HSE06 is 0.78 eV.", "In the DFT code's r²SCAN+rVV10, the layer's gap is 0.31 eV with spin–orbit coupling and 0.41 eV without. The gaps alone don't show whether it has inverted the bands. The run with the coupling was started with the spins along the layer's normal."]}, "run_times": {"this_property": ["r²SCAN+rVV10 single point, 7 runs (12 atoms, 120 k-points, spin-polarised): 16 to 34 s each on 16 vCPUs (AMD EPYC), summing to 3.0 min.", "r²SCAN+rVV10 single point, 2 runs (12 atoms, 24 k-points, spin-polarised, cell with vacuum): 42 to 48 s each on 4 vCPUs (AMD EPYC).", "r²SCAN+rVV10 relaxation in a fixed cell, 3 runs (12 atoms, 24 k-points, spin-polarised, cell with vacuum, 5 steps): 22 to 44 s each on 16 vCPUs (AMD EPYC), summing to 98 s.", "r²SCAN+rVV10 single point with band energies, 5 runs (12 atoms, spin-polarised, cell with vacuum): from 20 s (16 k-points, bands at 12 k-points) to 40 s (24 k-points, bands at 52 k-points) on 16 vCPUs (AMD EPYC), summing to 2.4 min.", "HSE06 single point with band energies, 2 runs (12 atoms, 10 k-points, bands at 2 k-points, spin-polarised, cell with vacuum): 46 to 60 s each on 32 vCPUs (AMD EPYC).", "HSE06 single point with band energies, 2 runs (12 atoms, 24 k-points, bands at 2 k-points, spin-polarised): 50 to 67 s each on 16 vCPUs (AMD EPYC).", "PBEsol+U single point, 4 runs (12 atoms, spin-polarised): from 10 s (10 k-points) to 16 s (6 k-points, cell with vacuum) on 4 vCPUs (AMD EPYC), summing to 55 s.", "PBEsol+U search for the lowest filling of the orbitals, 2 runs (12 atoms, spin-polarised, light settings): 17 s (10 k-points) and 19 s (6 k-points, cell with vacuum) on 4 vCPUs (AMD EPYC).", "r²SCAN+rVV10+SOC single point with band energies, 2 runs (12 atoms, 16 k-points, cell with vacuum): 38 s (with a search for the band edges over many further k-points) and 49 s (bands at 12 k-points) on 16 vCPUs (AMD EPYC).", "Together these used 3.9 vCPU-hours."]}}